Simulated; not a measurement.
{"formula": "CsPb2Br5", "space_group": "I4/mcm", "property": "relaxed structure and ground state", "method": {"name": "MS2", "program": "VASP 6.6.1", "in_general": "The crystal is relaxed with density functional theory in VASP, a plane-wave PAW code, using MS2, a meta-GGA functional, with spin. DFT starts from a learned potential's guess (PET-MAD or PET-OMat) where that lies near the starting structure, and from the starting structure too where the guess goes far. A few collinear magnetic orders are tried wherever a moment survives, and the relaxation keeps the starting symmetry unless such an order lowers it. All this is at 0 K, for perfectly ordered crystals, without zero-point energy, spin–orbit coupling, a Hubbard U or long-range dispersion forces. VASP gives the energies, forces and stresses, and our own optimiser moves the atoms and the cell, with the stress corrected for the finite cutoff. In our tests, runs on one structure settled in states up to 0.17 eV per atom apart, and volumes were up to 8% too small.", "caveats": ["Spin–orbit coupling, which is left out, may narrow this gap. In our tests on 186 insulators with lead, pooled over methods from PBE and r²SCAN to hybrids and G₀W₀, it took 0.3 eV off the gap in the median, and up to 1.4."]}, "structure": {"cell": {"a": 8.451, "c": 15.677}, "sites": [["Cs", "4a", 0, 0, 0.25], ["Pb", "8h", 0.1658, 0.6658, 0], ["Br", "4c", 0, 0, 0], ["Br", "16l", 0.1535, 0.6535, 0.3751]], "relaxed_in": "MS2", "starting_structure": "a calculated one from the Materials Project", "before_relaxation": {"space_group": "I4/mcm", "cell": {"a": 8.537, "c": 15.586}, "sites": [["Cs", "4a", 0, 0, 0.25], ["Pb", "8h", 0.1674, 0.6674, 0], ["Br", "4c", 0, 0, 0], ["Br", "16l", 0.1538, 0.6538, 0.3736]]}}, "values": {"volume_Å3_per_atom": 34.99, "density_g_per_cm3": 5.62, "formation_energy_eV_per_atom": -1.179, "band_gap_eV": 3.28, "least_direct_gap_eV": 3.53, "magnetic_order": "none"}, "notes_on_the_results": {"notes": ["Relaxed CsPb₂Br₅: space group I4/mcm, 16 atoms in the primitive cell, 34.99 Å³ per atom, 5.62 g/cm³", "Neighbours: Cs has 10 Br (8 at 3.76 and 2 at 3.92 Å). Pb has 8 Br (2 at 2.91, 2 at 3.15 and 4 at 3.34 Å). Br1 has 4 Pb at 3.15 Å and 2 Cs at 3.92 Å. Br2 has 3 Pb (1 at 2.91 and 2 at 3.34 Å) and 2 Cs at 3.76 Å. The shortest Pb–Pb distance is 3.96 Å.", "Formation energy: −1.179 eV per atom, from bcc Cs (space group Im-3m), fcc Pb (space group Fm-3m) and solid Br₂ (space group Cmce).", "Magnetism: no moments survive from a start with parallel spins.", "Band gap (MS2): 3.28 eV, indirect, from a point near k = (0.5, 0, 0.03) to the zone-boundary point k = (0, 0, 1). The least direct gap is 3.53 eV, at a point near k = (0.09, 0.08, 0.95). Spin–orbit coupling, which is left out, may narrow this gap. In our tests on 186 insulators with lead, pooled over methods from PBE and r²SCAN to hybrids and G₀W₀, it took 0.3 eV off the gap in the median, and up to 1.4. Here k is in the reciprocal axes of the conventional cell."]}, "run_times": {"this_calculation": ["The learned potential PET-MAD, first guess at the structure, which DFT may not use (16 atoms): 8 s on 4 vCPUs (AMD EPYC).", "VASP, MS2 single point, 2 runs (16 atoms): 5.5 min (36 k-points) and 6.4 min (16 k-points, spin-polarised, light settings) on 4 vCPUs (AMD EPYC).", "The learned potential PET-OMat, finite-difference Hessian to precondition DFT's relaxation (16 atoms): 13 s on 4 vCPUs (AMD EPYC).", "VASP, MS2 relaxation (16 atoms, 16 k-points, 4 steps): 7.7 min on 16 vCPUs (AMD EPYC).", "VASP, MS2 single point with band energies (16 atoms, 16 k-points, bands at 119 k-points): 18 min on 16 vCPUs (Intel Xeon).", "Together these used 7.7 vCPU-hours."]}}